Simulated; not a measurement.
{"formula": "Ni9Cu2Ga", "space_group": "P4/mmm", "property": "orbital make-up of the electronic states", "method": {"name": "r²SCAN, with Löwdin's projections of the states", "program": "our DFT code", "known_error": "In our tests on 61 crystals, our DFT code and VASP agreed within 0.05 eV on a centre and 1 point on a share nine times in ten, but another choice of orbitals often changes a share by 10 to 60% of itself, and typically moves a centre by 0.1 eV, or by 0.3 for an early metal's d and 0.7 for a metal's p."}, "notes": ["Our DFT code projects the states on free atoms' orbitals, made orthogonal by Löwdin's method, and our own script averages over energy, so counts and shares are approximate.", "A shell's centre is the mean energy of the middle 80% of its filled states, over all its element's atoms, and its marks are the means around their 10% and 90% points. Its count includes its share of the bonds, so a formally empty shell has one too.", "Energies are from the Fermi level, and states are counted down to −12 eV, or −17 for Ga 4s and Ga 4p. A shell may have gaps between its marks, so its centre is a mean and needn't be a level. Weight in a distant band can pull a mark far out, and the centre too.", "Densities of states are of both spins, and are converged to about 5%, except beside narrow peaks and in dips. Those at the Fermi level are averaged over about 0.1 eV, so beside a steep edge they take in its tail.", "The rest of the states lies in shells that aren't named, such as most elements' outer s, or in no orbital, as between the atoms. Most metals' empty p shells aren't projected on, so their neighbours' counts and shares take in part of that weight.", "The remaining notes are on the crystal's structure and ground state.", "r²SCAN can give a metal moments that are too large, or that the real one lacks, and can choose the wrong order."], "structure": {"cell": {"a": 3.514, "c": 10.516}, "sites": [["Ni", "1a", 0, 0, 0], ["Ni", "2e", 0, 0.5, 0.5], ["Ni", "2g", 0, 0, 0.3344], ["Ni", "4i", 0, 0.5, 0.1691], ["Cu", "2h", 0.5, 0.5, 0.3351], ["Ga", "1c", 0.5, 0.5, 0]], "relaxed_in": "r²SCAN", "starting_structure": "a calculated one from the Alexandria database"}, "values": {"filled_shells": {"Ni 3d": {"electrons_per_atom": 8.9, "centre_eV": -1.96, "lower_mark_eV": -4.0, "upper_mark_eV": -0.6}, "Cu 3d": {"electrons_per_atom": 9.7, "centre_eV": -3.11, "lower_mark_eV": -4.5, "upper_mark_eV": -1.2}, "Ga 4s": {"electrons_per_atom": 1.3, "centre_eV": -7.75, "lower_mark_eV": -10.0, "upper_mark_eV": -3.2}, "Ga 4p": {"electrons_per_atom": 2.6, "centre_eV": -4.39, "lower_mark_eV": -7.4, "upper_mark_eV": -1.8}}, "states_at_the_fermi_level_per_eV_per_atom": 0.74, "mean_states_per_eV_per_atom_in_ranges_from_the_fermi_level": {"−1.5 to 0 eV": 2.03, "−0.3 to 0 eV": 1.02, "0 to 0.3 eV": 0.7, "0 to 1.5 eV": 0.49}, "shares_at_the_fermi_level_percent": {"Ni 3d": 78, "Cu 3d": 6, "Ga 4p": 2, "Ga 4s": 1, "the rest": 13}, "states_at_the_fermi_level_per_eV_per_atom_of_its_element": {"Ni 3d": 0.77, "Cu 3d": 0.27, "Ga 4s": 0.11, "Ga 4p": 0.18}}, "ground_state": {"method": "r²SCAN", "program": "our DFT code", "energy_above_hull_meV_per_atom": 42, "magnetic_order": "ferromagnetic"}, "notes_on_the_results": {"notes": ["Within 1.5 eV of the Fermi level the density of states, per eV and atom and averaged over about 0.1 eV, is highest (2.93) at −0.90 eV. Within 1.5 eV of the Fermi level it is lowest (0.25) at +1.20 eV."]}, "run_times": {"this_property": ["Our DFT code, r²SCAN single point with density of states (12 atoms, 400 k-points, 2,527-point k-mesh for the density of states, spin-polarised): 51 s on 16 vCPUs (AMD EPYC)."]}}